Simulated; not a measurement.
{"formula": "C16H15N", "space_group": "P2_1", "property": "orbital make-up of the electronic states", "method": {"name": "r²SCAN+rVV10, with Löwdin's projections of the states", "program": "our DFT code", "known_error": "In our tests on 61 crystals, our DFT code and VASP agreed within 0.05 eV on a centre and 1 point on a share nine times in ten, but another choice of orbitals often changes a share by 10 to 60% of itself, and typically moves a centre by 0.1 eV, or by 0.3 for an early metal's d and 0.7 for a metal's p."}, "notes": ["Our DFT code projects the states on free atoms' orbitals, made orthogonal by Löwdin's method, and our own script averages over energy, so counts and shares are approximate.", "A shell's centre is the mean energy of the middle 80% of its filled states, over all its element's atoms, and its marks are the means around their 10% and 90% points. Its count includes its share of the bonds, so a formally empty shell has one too.", "Energies are from the valence-band top, and states are counted down to −12 eV. A shell may have gaps between its marks, so its centre is a mean and needn't be a level. Weight in a distant band can pull a mark far out, and the centre too.", "The shares of the highest filled and the lowest empty state are means over any states that are degenerate with them. Those within 0.3 eV can differ, since a flatter band nearby can outweigh that state.", "The rest of the states lies in shells that aren't named, such as most elements' outer s, or in no orbital, as between the atoms.", "The remaining notes are on the crystal's structure and ground state.", "In a crystal of molecules, the gap in r²SCAN+rVV10 was typically 35 to 45% narrower than by G₀W₀ in our tests."], "caution": "Some of these results are doubtful; see the notes after them.", "structure": {"cell": {"a": 6.469, "b": 7.337, "c": 12.339, "beta": 98.42}, "sites": [["C", "2a", -0.0049, 0, 0.3012], ["C", "2a", 0.0581, 0.5577, 0.5994], ["C", "2a", 0.084, 0.0289, 0.495], ["C", "2a", 0.0927, 0.0339, 0.8376], ["C", "2a", 0.1038, 0.0656, 0.9491], ["C", "2a", 0.1517, 0.5339, 0.8027], ["C", "2a", 0.1886, 0.9117, 0.2988], ["C", "2a", 0.2523, 0.0234, 0.6675], ["C", "2a", 0.27, 0.0525, 0.7852], ["C", "2a", 0.2803, 0.9432, 0.4938], ["C", "2a", 0.2918, 0.1184, 0.0109], ["C", "2a", 0.3304, 0.8814, 0.3931], ["C", "2a", 0.386, 0.9418, 0.6042], ["C", "2a", 0.4071, 0.3576, 0.3583], ["C", "2a", 0.459, 0.1031, 0.8486], ["C", "2a", 0.4691, 0.1369, 0.96], ["H", "2a", 0.0351, 0.6621, 0.3758], ["H", "2a", -0.0349, 0.0482, 0.9878], ["H", "2a", 0.0536, 0.4909, 0.2098], ["H", "2a", 0.1037, 0.6548, 0.8447], ["H", "2a", 0.1563, 0.4188, 0.859], ["H", "2a", 0.2065, 0.6245, 0.5959], ["H", "2a", 0.2267, 0.868, 0.22], ["H", "2a", 0.3103, 0.5588, 0.7856], ["H", "2a", 0.2782, 0.447, 0.3721], ["H", "2a", 0.3001, 0.1449, 0.0979], ["H", "2a", 0.3875, 0.3244, 0.2711], ["H", "2a", 0.385, 0.6812, -0.0072], ["H", "2a", 0.3877, 0.2321, 0.403], ["H", "2a", 0.4035, 0.6213, 0.1909], ["H", "2a", 0.4781, 0.8134, 0.3885], ["N", "2a", 0.0692, 0.0723, 0.6011]], "relaxed_in": "r²SCAN+rVV10", "starting_structure": "a measured one from the Crystallography Open Database"}, "values": {"filled_shells": {"C 2p": {"electrons_per_atom": 2.8, "centre_eV": -5.17, "lower_mark_eV": -9.5, "upper_mark_eV": -1.5}, "H 1s": {"electrons_per_atom": 0.7, "centre_eV": -6.01, "lower_mark_eV": -9.9, "upper_mark_eV": -3.6}, "N 2p": {"electrons_per_atom": 3.5, "centre_eV": -6.17, "lower_mark_eV": -10.2, "upper_mark_eV": -1.0}}, "shares_within_0.3_eV_of_the_valence_band_top_percent": {"C 2p": 86, "N 2p": 8, "H 1s": 5, "the rest": 1}, "shares_within_0.3_eV_of_the_conduction_band_bottom_percent": {"C 2p": 90, "N 2p": 3, "H 1s": 2, "the rest": 5}, "shares_of_the_highest_filled_state_percent": {"C 2p": 86, "N 2p": 8, "H 1s": 5, "the rest": 1}, "shares_of_the_lowest_empty_state_percent": {"C 2p": 89, "H 1s": 3, "N 2p": 3, "the rest": 6}}, "ground_state": {"method": "r²SCAN+rVV10", "program": "our DFT code", "energy_above_hull_meV_per_atom": 127, "magnetic_order": "none"}, "notes_on_the_results": {"notes": ["What a shell has below the lowest energy that is counted, as in the 2s bands of N, O and F, is left out, so its count can be short. That limit may run through a band here, so the marks and centres of N 2p may depend on it.", "The remaining notes are on the crystal's structure and ground state.", "Its volume ends 7% smaller than in the measured structure from which it began. The calculation leaves out thermal and zero-point expansion."]}, "run_times": {"this_property": ["Our DFT code, r²SCAN+rVV10 single point with density of states (64 atoms, 48 k-points, 360-point k-mesh for the density of states): 2.6 min on 16 vCPUs (AMD EPYC)."]}}